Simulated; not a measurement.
{"formula": "BN", "space_group": "P6_3/mmc", "property": "a dopant's or impurity's charge states, levels and formation energy", "of": {"defect": "interstitial F"}, "series": ["Guests between the atoms in BN (P6_3/mmc)", "F between the atoms in different crystals"], "results": {"r²SCAN+rVV10": {"method": {"name": "r²SCAN+rVV10 supercell at one k-point, searched from several starting structures in PBEsol, corrected for its size, and set against HSE06's band edges, with the energies of the states that are stable or nearly so from a larger supercell of 200 atoms", "program": "VASP 6.6.1 for the supercells and the alignment of the band edges, and our DFT code for the host's permittivities, gap in HSE06 and competing phases, with our own scripts for the search, the relaxations and the size correction", "known_error": "As it's run here, against 10 measured levels of interstitials (all in Si or Ge), this method was 0.08 eV off on average, or 7% of the gap (18% at worst), where guessing mid-gap is 27% off. Any that it didn't find in the gap (2) count as at its edge. That passed our mark. The tests of the method as it's run here weren't blind: the calculation, and our rules for which values count, were refined after results on those cases had been seen, though nothing was fitted to them. Localised holes have come out as much as 0.8 eV too deep, which for Zn in Ga₂O₃ was 108% of the measured depth. Formation energies were checked only for 8 interstitial 3d metals in Si, and were 0.43 eV (16%) from measured ones on average, and mostly too low.", "formation_energies": "They are VASP's, all raised by 0.04 eV, which is our DFT code's difference from it on single points at a charge of −1, each with its own elements. That is because VASP's PAW files here are lighter."}, "values": {"host_band_gap_in_HSE06_eV": 5.51, "stable_charges": [0, -1], "further_charges_may_be_stable": true, "transition_levels": [{"charges": "0/-1", "rests_on": "the carrier's orbital in the distorted cell without it, which avoids self-interaction", "above_valence_band_eV": 1.42, "below_conduction_band_eV": 4.09, "kind": "hole localised at the defect"}], "formation_energy_with_fermi_level_at_valence_band_top_eV": {"0": 3.14, "-1": 4.57}, "formation_energy_with_fermi_level_in_mid_gap_eV": 1.81, "growth_for_these_energies": {"favours_the_defect": "most", "chemical_potentials_from_elements_at_0_K_eV": {"F": -3.43}, "in_equilibrium_with": ["N₂ gas at 1000 K and 1 bar", "solid BF₃ from the Materials Project"]}, "unpaired_electrons": {"0": 1, "-1": 0}, "capture_of_a_carrier": {"charge_before": 0, "captures": "electron", "zero_phonon_line_eV": 4.09, "relaxation_energy_eV": 1.0, "mean_phonon_energy_meV": 102, "huang_rhys_factor": null, "classical_barrier_to_nonradiative_capture_eV": 2.38, "emission_peak_if_radiative_eV": 3.09, "emission_width_at_300_K_eV": 0.77}}, "bader_charges": {"method": "Bader's partition of r²SCAN+rVV10's density in our DFT code, on VASP's structures and spins, in units of e. They are usually much smaller than formal charges.", "by_the_cell's_charge": {"−1": {"guest": -0.87, "nearest_neighbours": [{"element": "B", "count": 1, "mean_charge": 2.37, "in_the_perfect_crystal": 2.31}]}}}, "second_code": {"method": "Our DFT code repeated the stable states in r²SCAN+rVV10 as single points on VASP's structures and spins, with its own PAW files and its own energies of the elements. It then searched each for a lower electronic state, with the spin free and the atoms held. The structures, the band edges, any change in a larger supercell and any hydrogen-like estimate are taken from the first calculation, so those aren't checked. For a localised carrier only the closed shell at its structure was repeated, since its energy is taken from that.", "levels_above_valence_band": {"(0/−1)": {"VASP_eV": 1.42, "dft_eV": 1.41, "difference_as_percent_of_the_gap": -0.3}}, "formation_energy_from_the_elements_in_mid_gap": {"VASP_eV": -1.66, "dft_eV": -1.62, "difference_as_percent": 2.2}, "search_by_charge": {"−1": "It found no state more than 0.05 eV lower."}}}, "HSE06": {"method": {"name": "HSE06 supercell at one k-point, with the atoms relaxed from where r²SCAN+rVV10 left them after a search in PBEsol, and also from where the other hybrid did, and corrected for its size, with r²SCAN+rVV10's changes of energy in a larger supercell of 200 atoms", "program": "Our DFT code, after the semilocal runs in VASP 6.6.1, with our own scripts for the search, the relaxations and the size correction", "known_error": "As it's run here, against 9 measured levels of interstitials (all in Si or Ge), this method was 0.13 eV off on average, or 12% of the gap (28% at worst), where guessing mid-gap is 26% off. Any that it didn't find in the gap (2) count as at its edge. That missed our pass mark, since it lacked over a fifth of the levels. It gave no value for 1 more. The tests of the method as it's run here weren't blind: the calculation, and our rules for which values count, were refined after results on those cases had been seen, though nothing was fitted to them. It usually binds a localised hole less deeply than the study in r²SCAN does."}, "values": {"host_band_gap_eV": 5.51, "stable_charges": [0, -1], "further_charges_may_be_stable": true, "transition_levels": [{"charges": "0/-1", "above_valence_band_eV": 0.86, "below_conduction_band_eV": 4.65}], "capture_of_a_carrier": {"charge_before": 0, "captures": "electron", "zero_phonon_line_eV": 4.65, "relaxation_energy_eV": 0.89, "mean_phonon_energy_meV": 117, "huang_rhys_factor": null, "classical_barrier_to_nonradiative_capture_eV": 3.99, "emission_peak_if_radiative_eV": 3.76, "emission_width_at_300_K_eV": 0.77}}}, "DD-RSH-CAM": {"method": {"name": "DD-RSH-CAM supercell at one k-point, with the atoms relaxed from where r²SCAN+rVV10 left them after a search in PBEsol, and corrected for its size, with r²SCAN+rVV10's changes of energy in a larger supercell of 200 atoms", "program": "Our DFT code, after the semilocal runs in VASP 6.6.1, with our own scripts for the search, the relaxations and the size correction", "known_error": "As it's run here, against 9 measured levels of interstitials (all in Si or Ge), this method was 0.23 eV off on average, or 20% of the gap (54% at worst), and mostly too high, where guessing mid-gap is 26% off. Any that it didn't find in the gap (2) count as at its edge. That missed our pass mark, since it lacked over a fifth of the levels. It gave no value for 1 more. The tests of the method as it's run here weren't blind: the calculation, and our rules for which values count, were refined after results on those cases had been seen, though nothing was fitted to them. Localised holes have come out over 1 eV too deep, which for Li in MgO is over 150% of the measured depth."}, "values": {"host_band_gap_eV": 6.73, "stable_charges": [1, 0, -1], "further_charges_may_be_stable": true, "transition_levels": [{"charges": "+1/0", "above_valence_band_eV": 0.39, "below_conduction_band_eV": 6.34}, {"charges": "0/-1", "above_valence_band_eV": 1.55, "below_conduction_band_eV": 5.18}], "capture_of_a_carrier": {"charge_before": 0, "captures": "electron", "zero_phonon_line_eV": 5.18, "relaxation_energy_eV": 1.0, "mean_phonon_energy_meV": 124, "huang_rhys_factor": null, "classical_barrier_to_nonradiative_capture_eV": 4.41, "emission_peak_if_radiative_eV": 4.19, "emission_width_at_300_K_eV": 0.84}}}}, "agreement": "The functionals r²SCAN+rVV10, HSE06 and DD-RSH-CAM agree that this defect can turn negative (an acceptor level), but not on whether it can also turn positive (a donor level): in r²SCAN+rVV10 and HSE06 it is stable at a charge of 0 and −1; in DD-RSH-CAM at +1, 0 and −1. A level counts here however deep it is, and needn't dope the crystal. In HSE06 a state at a disputed charge isn't counted, so that difference may not be real. Further charges may be stable in each. The one level that can be compared is (0/−1): r²SCAN+rVV10, HSE06 and DD-RSH-CAM put it 26%, 16% and 23% of the way up their gaps, and differ by 10% of the gap. These results aren't independent: the hybrids start from r²SCAN+rVV10's structures and spins, or from each other's, and try no other charge, and r²SCAN+rVV10 takes HSE06's band edges.", "formation_energy_from_the_elements_in_mid_gap": {"about": "The guest comes from its element at 0 K, and any atom that it replaces returns to its own, so no compound limits their chemical potentials. The Fermi level is in the middle of HSE06's gap, and each method has its own lowest charge there. The elements have r²SCAN's structures and magnetic orders in each method, but for weak moments and moves worth under 0.05 eV, and any change that r²SCAN found in a larger supercell is added in each. Unless it's noted otherwise, the r²SCAN and rev-vdW-DF2 values are VASP's, shifted by our DFT code's difference from it on single points in r²SCAN. The HSE06 value comes from the same code and supercells as its levels, with no dispersion forces. The rev-vdW-DF2 value comes from single points in VASP on r²SCAN's structures and spins, at each charge within 0.5 eV of the lowest in r²SCAN. HSE06's and rev-vdW-DF2's formation energies haven't been checked against measurements.", "r²SCAN+rVV10": {"program": "VASP, shifted towards our DFT code", "charge": -1, "energy_eV": -1.62}, "HSE06": {"program": "our DFT code", "charge": -1, "energy_eV": -1.26, "by_charge_with_fermi_level_at_valence_band_top_eV": {"0": 0.64, "−1": 1.5}}, "rev-vdW-DF2": {"program": "VASP, shifted towards our DFT code", "charge": -1, "energy_eV": -1.62}, "agreement": {"on_the_sign": "they agree", "spread_eV": 0.36, "spread_as_percent_of_the_mean_size": 24}}, "explaining_quantities": {"about": "These are for the first supercell, and the charges that came out stable, except those whose energy is only an estimate. Each functional relaxes from the last one's structure, and stops once it's predicted to gain under 8 meV more (16 in r²SCAN, after its first step), so distances may be a few hundredths of an Å off its own minimum, or still the last one's. One k-point can split bonds that should be equal, by as much as 6% for a soft centre in a narrow gap, and so a splitting of that size doesn't show a real distortion. A guest's move off its site may be false too. Orbitals are Kohn–Sham ones at the supercell's one k-point, which misses the band edges, and count from that functional's own valence-band top with no correction for the cell's charge, so they aren't transition levels. The nearest atoms needn't all be bonded.", "host_band_edges_on_r²SCAN+rVV10's_structure_with_the_mean_potentials_aligned": {"r²SCAN+rVV10": {"valence_band_top_eV": 0.0, "conduction_band_bottom_eV": 4.76}, "HSE06": {"valence_band_top_eV": -0.55, "conduction_band_bottom_eV": 4.96}}, "host_static_permittivity_in_r²SCAN_principal_values": [3.2, 6.3, 6.3], "r²SCAN+rVV10": {"moments_and_shares": "within VASP's atomic spheres", "by_charge": {"0": {"nearest_atoms_Å": {"B": [1.55, 2.29], "N": [2.06, 2.37]}, "largest_move_of_a_host_atom_Å": 0.49, "percent_of_the_trapped_carrier_on_the_guest": 32}, "-1": {"no_atom_moved_in_this_functional": true, "nearest_atoms_Å": {"B": [1.46], "N": [2.33, 2.33, 2.34]}, "largest_move_of_a_host_atom_Å": 0.56, "the_cell's_moment_μB": 0, "highest_filled_orbital": {"eV": 0.26, "percent_on_the_guest": 8}, "lowest_empty_orbital": {"eV": 5.17, "percent_on_the_guest": 0}}}}, "HSE06": {"moments_and_shares": "Hirshfeld's and Voronoi's, in our DFT code", "by_charge": {"0": {"nearest_atoms_Å": {"B": [1.47, 2.3], "N": [2.07, 2.35]}, "largest_move_of_a_host_atom_Å": 0.45, "the_cell's_moment_μB": 1, "moment_on_the_guest_μB": 0.16, "highest_filled_orbital": {"eV": 0.02, "percent_on_the_guest": 1}, "lowest_empty_orbital": {"eV": 1.34, "percent_on_the_guest": 15}}, "-1": {"nearest_atoms_Å": {"B": [1.44], "N": [2.32, 2.32, 2.32]}, "largest_move_of_a_host_atom_Å": 0.54, "the_cell's_moment_μB": 0, "highest_filled_orbital": {"eV": 0.24, "percent_on_the_guest": 5}, "lowest_empty_orbital": {"eV": 5.94, "percent_on_the_guest": 0}}}}, "DD-RSH-CAM": {"moments_and_shares": "Hirshfeld's and Voronoi's, in our DFT code", "by_charge": {"+1": {"nearest_atoms_Å": {"B": [1.39], "N": [2.2, 2.2, 2.35]}, "largest_move_of_a_host_atom_Å": 0.45, "the_cell's_moment_μB": 2, "moment_on_the_guest_μB": 0.11, "highest_filled_orbital": {"eV": -0.04, "percent_on_the_guest": 1}, "lowest_empty_orbital": {"eV": 1.99, "percent_on_the_guest": 6}}, "0": {"nearest_atoms_Å": {"B": [1.43, 2.31], "N": [2.06, 2.36]}, "largest_move_of_a_host_atom_Å": 0.45, "the_cell's_moment_μB": 1, "moment_on_the_guest_μB": 0.13, "highest_filled_orbital": {"eV": 0.02, "percent_on_the_guest": 1}, "lowest_empty_orbital": {"eV": 2.81, "percent_on_the_guest": 11}}, "-1": {"nearest_atoms_Å": {"B": [1.4], "N": [2.28, 2.3, 2.3]}, "largest_move_of_a_host_atom_Å": 0.5, "the_cell's_moment_μB": 0, "highest_filled_orbital": {"eV": 0.22, "percent_on_the_guest": 3}, "lowest_empty_orbital": {"eV": 7.17, "percent_on_the_guest": 0}}}}}, "structure": {"host": {"relaxed_in": "r²SCAN+rVV10", "relaxed_by": "our DFT code", "cell": {"a": 2.501, "c": 6.529}, "sites": [["B", "2c", "1/3", "2/3", 0.25], ["N", "2d", "1/3", "2/3", 0.75]], "starting_structure": "a measured one from the Crystallography Open Database"}, "defect_in_r²SCAN+rVV10": {"supercell_vectors_Å": [[3.751, -6.497, 6.529], [-7.502, 0.0, 6.529], [-5.001, -8.662, 0.0]], "the_16_nearest_atoms_from_the_guest_by_charge_Å": {"0": [["B", -0.56, 0.31, 1.41], ["N", 0.71, -0.43, 1.88], ["B", 0.67, -0.41, -2.15], ["N", -0.58, 0.32, -2.27], ["N", -0.58, 1.77, 1.57], ["N", -1.84, -0.41, 1.55], ["B", 1.96, 0.32, 1.67], ["B", 0.68, -1.89, 1.65], ["B", -0.58, 1.75, -2.08], ["B", -1.82, -0.41, -2.1], ["N", 1.93, 0.31, -2.07], ["N", 0.68, -1.85, -2.08], ["B", 0.66, 2.48, 1.53], ["B", -1.83, -1.84, 1.51], ["N", 1.93, 1.75, 1.56], ["N", -0.57, -2.57, 1.53]], "-1": [["B", -0.01, 0.01, 1.46], ["N", 1.27, -0.73, 1.82], ["N", -1.29, -0.73, 1.81], ["N", -0.01, 1.48, 1.81], ["N", -0.01, 0.01, -2.34], ["B", 1.22, -0.7, -2.08], ["B", -0.01, 1.44, -2.08], ["B", -1.25, -0.7, -2.09], ["B", 1.25, -2.15, 1.68], ["B", 2.48, 0.0, 1.68], ["B", -2.51, 0.0, 1.66], ["B", -1.27, -2.14, 1.69], ["B", 1.23, 2.17, 1.69], ["B", -1.25, 2.18, 1.68], ["N", 2.48, 0.01, -1.95], ["N", 1.24, -2.15, -1.97]]}}}, "notes": {"on all the methods": ["Charges from +3 to −1 were calculated, in a supercell of 96 atoms whose images lie 9.9 Å apart. There, at one mean-value k-point, away from Γ, VASP relaxed 28 defect structures with PBEsol, and then, with r²SCAN+rVV10, the best at each charge that the defect held. A relaxation stops, often at its first step in the second functional, once it is predicted to gain under 4 meV more in the first or 8 meV in the second (16 after its first step), and that gain is counted. One that runs out of steps may have up to 50 meV left. The size correction (after Kumagai and Oba) uses a static permittivity of 3.2 to 6.3 by axis. Of the structures in PBEsol, 12 began from random places, at a charge of −1. Where PBEsol left other forms near the best there, the lowest few were relaxed in r²SCAN+rVV10 too. That stage found no clearly lower state that is counted.", "Each layer's mean position in its plane was held, since in a supercell one defect can make whole layers slide, as it couldn't in a large crystal.", "Only its likeliest places and some random ones were calculated, so a lower one may have been missed.", "A guest that takes a host atom's site, and leaves that atom between the others, can count as this defect too, but the search often misses such forms. The values aren't compared with those of the two as separate defects, which may cost less.", "Only the nearest neighbours are listed, so longer bonds may be left out.", "Every value leaves out spin–orbit coupling, which in r²SCAN+rVV10 hardly changes the host's gap.", "The host was relaxed with its symmetry kept. On a coarser k-mesh that both codes took, VASP's gap with the supercell's PAW files differs from our DFT code's in HSE06 by −0.008 eV (−0.1%), and in DD-RSH-CAM by −0.008 eV (−0.1%).", "DD-RSH-CAM's share of exact exchange comes from the electronic permittivity in r²SCAN, and wasn't made self-consistent. Fitted to the screening in the random-phase approximation on r²SCAN's bands, its inverse range is 1.42 Å⁻¹.", "The search can still miss a lower structure. In 91 settled defects of a random sample, twelve further random starting structures at each charge that they held lowered the least energy at some Fermi level by over 0.1 eV in 11, in r²SCAN's first supercell. The median of those falls was 0.4 eV (17% of the gap), and the largest 1.9 eV. Counting unstable charges too, 27 of 424 states fell by over 0.1 eV. This record's values include no such further random structures.", "To scale any error here, 0.1 eV is 1.8% of this crystal's gap in HSE06. The tests and other runs of ours that the methods' notes cite mostly used earlier builds of the programs."], "on r²SCAN+rVV10": ["Aligned by the mean electrostatic potential, HSE06's valence-band top lies 0.55 eV below r²SCAN+rVV10's, and its conduction-band bottom 0.21 eV above r²SCAN+rVV10's, whose gap is 4.76 eV with the supercell's settings. Unless it is said below, a deep level stays put while those edges move, so its depth changes by that edge's shift.", "With r²SCAN+rVV10, VASP also relaxed the states that are stable or nearly so in a larger supercell, of 200 atoms whose images lie 12.5 Å apart, and corrected them likewise. That changed their energies by −0.04 eV at 0 with the hole trapped and −0.03 eV at −1. The results include those changes, while the structures and the relaxation that follows a capture are the first cell's. Any other charge takes the change of the nearest one that was repeated without a trapped carrier. Counting from the valence-band top, the first cell alone gave (0/−1) at 1.41 eV.", "At the level (0/−1) the hole is localised on and around one N (one with 3 B neighbours). Its energy is taken from the orbital that it empties, in the distorted cell with that orbital filled, since r²SCAN would spread it out, and moves with the valence-band top from r²SCAN to HSE06. It isn't known whether the defect can turn positive, since no starting structure put a second hole into the first one's distortion.", "At a charge of −1, it has 1 B at 1.46 Å. At a charge of 0 the defect has the localised hole. 42% of its orbital is on one N, with 32% on one F nearby. The N's 3 bonds to B, of 1.42 to 1.52 Å, lengthen by between 0.02 and 0.05 Å.", "From its element at 0 K, whatever else that would form, it costs 3.43 eV less.", "At a charge of 0 the defect can capture an electron from the conduction-band bottom, which frees 4.09 eV. The atoms then move, by 3.3 amu^½ Å in mass-weighted distance, and give 1.00 eV to phonons, so the emission peaks at 3.09 eV. Of that relaxation, 0.13 eV is the correction for the cell's size, mostly for the ions' polarisation beyond it. The motion and its forces are only those within the cell. By the forces that set off that motion, the phonons' mean energy is 102 meV. That makes the band 0.75 eV wide at half its height in the cold, and 0.77 eV at 300 K. The two states' parabolas cross 2.4 eV up, which is the classical barrier to capture without light. Any error in HSE06's gap passes into these energies. Stiff modes rule the phonons' mean energy, and far softer ones the atoms' motion, so that Huang–Rhys factor can't be trusted. In our tests of an earlier version of this method in GaN, emission peaks were 0.15 to 0.9 eV too low, or 4 to 26% of its gap.", "F₂ and N₂ are taken as no richer than at 1000 K and 1 bar, and all else is at 0 K. With the Fermi level less than 0.95 eV below the conduction-band bottom its energy is below zero, so it would form until it had pushed the Fermi level back.", "HSE06 often makes so wide a gap too narrow, by a few tenths of an eV or, in the widest, by over 2 eV, so levels may lie further from one edge or both than is given, and one just inside the true gap may be missed. The edges' error also passes into the formation energies of charged states, and of those with a shallow or localised carrier.", "The chemical potentials rest on energies at 0 K in r²SCAN+rVV10, by our DFT code, of the elements, the host and any competing phases, each relaxed within its symmetry and searched for lower magnetic states in small cells. Those phases were picked from lists of known and predicted crystals by earlier calculations and learned potentials' estimates, so one may have been missed. Unmeasured cells that seem to be only the host with a little of the guest weren't counted.", "The potentials depend on a compound that is made of molecules, and is counted as a solid at 0 K. If it's a gas in a real growth, the defect's cost could differ by an eV or more."], "on HSE06": ["Our DFT code then relaxed the perfect cell and eight of the defect's structures in HSE06, on the same lattice but without dispersion forces. The perfect cell's atoms hardly moved. The valence-band top is the perfect cell's highest level, moved by HSE06's step from its k-point to the true top, and the gap of 5.5 eV is HSE06's by our DFT code.", "At each structure's end our DFT code searched for a lower electronic state, with the net spin free. The atoms were held in that search, so it can miss a state that is lower only once they have moved. For the states that count it found none more than 0.03 eV lower.", "At a charge of +2 the defect was also relaxed from the structure and spin that it has in DD-RSH-CAM, which gave the state that counts, whose gain on relaxing is from there. At a charge of +1 the defect was also relaxed from the structure and spin that it has in DD-RSH-CAM, which gave no clearly lower state that it holds tightly.", "With r²SCAN+rVV10, VASP also relaxed the states that are stable or nearly so in a larger supercell, of 200 atoms whose images lie 12.5 Å apart, and corrected them likewise. That changed their energies by −0.04 eV at 0 and −0.03 eV at −1. HSE06 wasn't run in that cell, and its energies at those charges are given the same changes. Any other charge takes the change of the nearest one that was repeated without a trapped carrier. Where its own hole is spread and not trapped, that state takes the change of the one without it.", "As the Fermi level rises through the gap, the defect's charge goes from 0 to −1. (0/−1) lies 0.86 eV above the valence-band top and 4.65 eV below the conduction-band bottom. No positive state was found to be stable in the gap (but no starting structure put a second hole into the first one's distortion).", "Counting from the valence-band top, the study from r²SCAN+rVV10's energies, in the same gap, has (0/−1) at 1.42 eV. That study's energy at a charge of 0 isn't plain r²SCAN's, whose self-interaction tends to spread a carrier. The trapped hole's energy is taken from its orbital, as calculated in the same structure without that carrier.", "At a charge of −1, it has 1 B at 1.44 Å. At a charge of 0, with one unpaired electron and 52% of the atoms' spin on one N, it has 1 B at 1.47 Å.", "The defect's own relaxation in HSE06 gained 0.08 eV at +2, 0.05 eV at 0 and 0.02 eV at −1. With self-interaction taken out, the study in r²SCAN traps a hole 1.42 eV from the valence-band top, at a charge of 0. Methods can differ by half an eV or more on such a carrier, even on one structure.", "At a charge of 0 the defect can capture an electron from the conduction-band bottom, which frees 4.65 eV. The atoms then move, by 2.8 amu^½ Å in mass-weighted distance, and give 0.89 eV to phonons, so the emission peaks at 3.76 eV. Of that relaxation, 0.13 eV is the correction for the cell's size, mostly for the ions' polarisation beyond it. The motion and its forces are only those within the cell. By the forces that set off that motion, the phonons' mean energy is 117 meV. That makes the band 0.76 eV wide at half its height in the cold, and 0.77 eV at 300 K. The two states' parabolas cross 4.0 eV up, which is the classical barrier to capture without light. Any error in HSE06's gap passes into these energies. Stiff modes rule the phonons' mean energy, and far softer ones the atoms' motion, so that Huang–Rhys factor can't be trusted. This hybrid's light, as it's calculated here, wasn't checked against measurement.", "These further numbers aren't settled. States at a charge of +3 and +1 aren't counted, since a carrier is held only weakly or loosely, and a distortion that wasn't calculated might trap it. If they are counted, then by HSE06's own states, at +3, +2, +1, 0 and −1, the uncounted state at a charge of +1 misses being stable by 0.10 eV, and the uncounted state at a charge of +3 misses being stable by 2.32 eV. The energy of so spread a hole depends on the cell. At its one k-point, the perfect crystal's highest filled level lies 0.04 eV below the valence-band top, and the hole gains up to 0.15 eV by exchange with itself.", "HSE06 often makes so wide a gap too narrow, by a few tenths of an eV or, in the widest, by over 2 eV, so levels may lie further from one edge or both than is given, and one just inside the true gap may be missed.", "The search can miss holes that are trapped on separate anions, and the hybrid was given a further start for them only where its notes say so, on one choice of atoms. So a state with several holes may lie lower than any here, by some tenths of an eV or more, which would move or add levels on the valence band's side."], "on DD-RSH-CAM": ["Our DFT code then relaxed the perfect cell and six of the defect's structures in DD-RSH-CAM, on the same lattice but without dispersion forces. The perfect cell's atoms hardly moved. The valence-band top is the perfect cell's highest level, moved by DD-RSH-CAM's step from its k-point to the true top, and the gap of 6.7 eV is DD-RSH-CAM's by our DFT code. DD-RSH-CAM's share of exact exchange falls from 100% at short range to 26% at long range, which is the inverse of the crystal's electronic permittivity, and is half way between at 0.3 Å.", "At each structure's end our DFT code searched for a lower electronic state, with the net spin free. The atoms were held in that search, so it can miss a state that is lower only once they have moved. For the states that count it found none more than 0.03 eV lower.", "With r²SCAN+rVV10, VASP also relaxed the states that are stable or nearly so in a larger supercell, of 200 atoms whose images lie 12.5 Å apart, and corrected them likewise. That changed their energies by −0.04 eV at 0 and −0.03 eV at −1. DD-RSH-CAM wasn't run in that cell, and its energies at those charges are given the same changes. Any other charge takes the change of the nearest one that was repeated without a trapped carrier. Where its own hole is spread and not trapped, that state takes the change of the one without it.", "As the Fermi level rises through the gap, the defect's charge goes from +1 to 0, then −1. (+1/0) lies 0.39 eV above the valence-band top and 6.34 eV below the conduction-band bottom. (0/−1) lies 1.55 eV above the valence-band top and 5.18 eV below the conduction-band bottom.", "Counting from the valence-band top, the study from r²SCAN+rVV10's energies, in HSE06's gap of 5.5 eV, has (0/−1) at 1.42 eV. That puts (0/−1) 4.09 eV below HSE06's conduction-band bottom. That study's energy at a charge of 0 isn't plain r²SCAN's, whose self-interaction tends to spread a carrier. The trapped hole's energy is taken from its orbital, as calculated in the same structure without that carrier.", "At a charge of −1, it has 1 B at 1.40 Å. At a charge of 0, with one unpaired electron and 61% of the atoms' spin on one N, it has 1 B at 1.43 Å. At a charge of +1, with two unpaired electrons and 62% of the atoms' spin on two N, it has 1 B at 1.39 Å.", "The defect's own relaxation in DD-RSH-CAM gained 0.78 eV at +2, 0.50 eV at +1, 0.13 eV at 0 and 0.06 eV at −1. With self-interaction taken out, the study in r²SCAN traps a hole 1.42 eV from the valence-band top, at a charge of 0. Methods can differ by half an eV or more on such a carrier, even on one structure.", "At a charge of 0 the defect can capture an electron from the conduction-band bottom, which frees 5.18 eV. The atoms then move, by 2.7 amu^½ Å in mass-weighted distance, and give 1.00 eV to phonons, so the emission peaks at 4.19 eV. Of that relaxation, 0.13 eV is the correction for the cell's size, mostly for the ions' polarisation beyond it. The motion and its forces are only those within the cell. By the forces that set off that motion, the phonons' mean energy is 124 meV. That makes the band 0.83 eV wide at half its height in the cold, and 0.84 eV at 300 K. The two states' parabolas cross 4.4 eV up, which is the classical barrier to capture without light. Any error in DD-RSH-CAM's gap passes into these energies. Stiff modes rule the phonons' mean energy, and far softer ones the atoms' motion, so that Huang–Rhys factor can't be trusted. This hybrid's light, as it's calculated here, wasn't checked against measurement.", "These further numbers aren't settled. A state at a charge of +3 isn't counted, since a carrier is held only weakly or loosely, and a distortion that wasn't calculated might trap it. If it is counted, then by DD-RSH-CAM's own states, at +3, +2, +1, 0 and −1, the uncounted state at a charge of +3 misses being stable by 1.96 eV. The energy of so spread a hole depends on the cell. At its one k-point, the perfect crystal's highest filled level lies 0.04 eV below the valence-band top, and the hole gains up to 0.48 eV by exchange with itself.", "No starting structure put a second hole into the first one's distortion, so a state with two may lie lower than any here, which would deepen its level or add one.", "The search can miss holes that are trapped on separate anions, and the hybrid was given a further start for them only where its notes say so, on one choice of atoms. So a state with several holes may lie lower than any here, by some tenths of an eV or more, which would move or add levels on the valence band's side."]}, "run_times": ["HSE06 single point, with a search for lower states, in our DFT code, 2 runs (96 to 97 atoms): 8 to 15 s each on one H200.", "HSE06 relaxation, with a search for lower states, in our DFT code (96 atoms): 10 s on one H100.", "HSE06 band edges of the host in our DFT code (4 atoms): 8 s on 16 vCPUs (AMD EPYC).", "HSE06 relaxation, with a search for lower states, in our DFT code, 8 runs (97 atoms): 11 to 42 s each on one H200.", "DD-RSH-CAM single point, with a search for lower states, in our DFT code (96 atoms): 19 s on one H100.", "DD-RSH-CAM relaxation, with a search for lower states, in our DFT code (96 atoms): 15 s on one H100.", "DD-RSH-CAM band edges of the host in our DFT code (4 atoms): 11 s on 16 vCPUs (AMD EPYC).", "DD-RSH-CAM relaxation, with a search for lower states, in our DFT code, 6 runs (97 atoms): 26 to 72 s each on one H200.", "DD-RSH-CAM single point, with a search for lower states, in our DFT code (97 atoms): 17 s on one H200.", "HSE06 single point of a reference in our DFT code (2 atoms): 5 s on 8 vCPUs (AMD EPYC).", "r²SCAN+rVV10 single point, with a search for lower states, in our DFT code, 3 runs (96 to 97 atoms): 44 to 67 s each on 8 vCPUs (AMD EPYC, Intel Xeon).", "r²SCAN+rVV10 single point of a reference in our DFT code (2 atoms): 4 s on 8 vCPUs (AMD EPYC)."]}